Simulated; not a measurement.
{"formula": "Y3Ag4", "space_group": "I4/mmm", "property": "plasma frequency and Fermi velocity", "method": {"name": "r²SCAN", "program": "The DFT code and BoltzTraP2 26.3.1", "known_error": "In our tests on 28 metals, its plasma frequencies missed the measured ones by 13% in the median and were mostly too high, most of all in the magnets Fe and FeSn, at 1.7 and 2.6 times the measured."}, "notes": ["BoltzTraP2 interpolated the bands from 455 irreducible k-points. The sums over the Fermi surface are at 300 K, without spin–orbit coupling. The plasma frequency is Drude's, unscreened. All electrons are taken to have one mean free path λ, which isn't calculated. Correlations that make electrons heavier are left out.", "These are the figures of the magnetic order that is given, and can change much with that order.", "The remaining notes are on the crystal's structure and ground state.", "r²SCAN can give a metal moments that are too large, or that the real one lacks, and can choose the wrong order."], "caution": "The crystal's structure or ground state is in some doubt; see the notes after the results.", "values": {"plasma_frequency_eV": 3.22, "rms_fermi_velocity_1e5_m_per_s": 4.51, "resistivity_times_mean_free_path_1e-16_ohm_m2": 23.6, "lowest_plasma_frequency_eV": 2.03, "highest_plasma_frequency_eV": 3.68, "resistivity_times_mean_free_path_along_best_axis_1e-16_ohm_m2": 18.6, "resistivity_times_mean_free_path_along_worst_axis_1e-16_ohm_m2": 51.1}, "structure": {"cell": {"a": 3.733, "c": 23.147}, "sites": [["Y", "2a", 0, 0, 0], ["Y", "4e", 0, 0, 0.301], ["Ag", "4e", 0, 0, 0.1317], ["Ag", "4e", 0, 0, 0.4326]], "relaxed_in": "r²SCAN", "starting_structure": "a calculated one from the Alexandria database"}, "ground_state": {"method": "r²SCAN", "program": "dft", "energy_above_hull_meV_per_atom": 56, "magnetic_order": "antiferromagnetic", "kind_of_order_is_decided_in_this_method": false}, "notes_on_the_results": {"notes": ["The plasma frequency is 3.68 eV in the ab plane and 2.03 along c, with a root mean square of 3.22. On their own k-mesh, these sums have 0.45 states per eV and atom at the Fermi level.", "The resistivity times λ is 18.6 × 10⁻¹⁶ Ω m² in the ab plane and 51.1 along c, with a harmonic mean of 23.6.", "The remaining notes are on the crystal's structure and ground state.", "The magnetic order is undecided, since the lowest states are too close to rank with confidence."]}, "run_times": {"this_property": ["r²SCAN single point with band energies, 7 runs (14 atoms, 392 k-points, spin-polarised): from 47 s (bands at 84 k-points) to 2.2 min (bands at 320 k-points) on 16 vCPUs (AMD EPYC), summing to 10 min.", "BoltzTraP2, band interpolation and Boltzmann transport, 4 runs (14 atoms, 12 bands): from 5 s (42 irreducible k-points) to 6 s (455 irreducible k-points) on 4 vCPUs (Intel Xeon), summing to 22 s.", "Together these used 2.8 vCPU-hours."]}}